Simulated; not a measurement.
{"formula": "C3H10Br3HgN", "space_group": "P2_1/c", "property": "spin–orbit splittings at the band edges", "method": {"name": "r²SCAN with spin–orbit coupling", "program": "dft", "known_error": "In our tests on 11 semiconductors with no atom heavier than tellurium, r²SCAN's split-off energies were typically 5% under the measured ones (in Carrier and Wei, arXiv:cond-mat/0403409), while its gaps are usually too narrow, and its spin splittings have had only one test against measurement (Sakano et al., arXiv:1205.3005)."}, "notes": ["The bands, and so the gap, were made self-consistent with spin–orbit coupling, with no atom moved.", "The crystal has an inversion, which with time reversal keeps every level twofold, so no band's spins are split.", "Coordinates of k are in the reciprocal axes of the conventional cell.", "The remaining notes are on the crystal's structure and ground state.", "In a crystal of molecules, the gap in r²SCAN+rVV10 was typically 35 to 45% narrower than by G₀W₀ in our tests."], "structure": {"cell": {"a": 8.563, "b": 14.456, "c": 7.96, "beta": 88.33}, "sites": [["N", "4e", 0.2325, 0.0462, 0.2325], ["H", "4e", 0.0702, 0.1125, 0.396], ["H", "4e", 0.1457, 0.1661, 0.1175], ["H", "4e", 0.1482, 0.0072, 0.1757], ["H", "4e", 0.1468, 0.0057, 0.472], ["H", "4e", 0.2654, 0.1072, 0.4684], ["H", "4e", 0.3056, 0.1122, 0.0075], ["H", "4e", 0.3382, 0.1759, 0.1956], ["H", "4e", 0.3554, 0.5704, 0.8181], ["H", "4e", 0.4075, 0.5331, 0.6105], ["H", "4e", 0.47, 0.0322, 0.2875], ["Hg", "4e", 0.2283, 0.7105, 0.382], ["C", "4e", 0.1738, 0.0696, 0.4052], ["C", "4e", 0.2574, 0.1315, 0.1303], ["C", "4e", 0.3773, 0.5106, 0.7378], ["Br", "4e", 0.0376, 0.676, 0.7382], ["Br", "4e", 0.175, 0.5383, 0.3304], ["Br", "4e", 0.4449, 0.7205, 0.0638]], "relaxed_in": "r²SCAN+rVV10", "starting_structure": "a calculated one from the Materials Project"}, "values": {"r²SCAN_gap_without_the_coupling_eV": 3.05, "r²SCAN_gap_with_the_coupling_eV": 3.0, "valence_top_at": "zone-boundary point k = (0.5, 0, 0)", "conduction_bottom_at": "Γ", "valence_spin_splitting_meV": 0, "valence_spin_splitting_coefficient_α_eV_Å": 0, "conduction_spin_splitting_meV": 0, "conduction_spin_splitting_coefficient_α_eV_Å": 0}, "ground_state": {"method": "r²SCAN+rVV10", "program": "dft", "energy_above_hull_meV_per_atom": 70, "magnetic_order": "none"}, "notes_on_the_results": {"notes": ["Without the coupling, neither edge is a threefold level that lies clear of the other bands, so no split-off energy is given."]}, "run_times": {"this_property": ["r²SCAN single point, 2 runs (72 atoms): 9 s (12 k-points) and 23 s (48 k-points) on 16 vCPUs (AMD EPYC).", "r²SCAN single point with band energies, 2 runs (72 atoms, 12 k-points): 17 s (bands at 21 k-points) and 33 s (bands at 48 k-points) on 16 vCPUs (AMD EPYC).", "r²SCAN+SOC single point with band energies (72 atoms, 12 k-points, with a search for the band edges over many further k-points): 48 s on 16 vCPUs (AMD EPYC).", "Together these used 35 vCPU-minutes."]}}